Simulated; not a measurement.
{"formula": "LiMgHgF6", "space_group": "C2/c", "property": "magnetic ground state among collinear orders", "method": {"name": "r²SCAN", "program": "dft", "known_error": "On insulators without a U in our tests, it told rightly whether a magnet has a net moment or is an antiferromagnet in 124 of 135, missed measured ordered moments by 0.4 μB on average, and gave an order to 9 of 22 that really have none. Its competing phases and elements may have used any of our builds. Put on one zero, their energies agreed within 0.13 meV per atom in nine of ten, but about one magnetic run in fifty ended in another state."}, "notes": ["The moments are spins alone, and a site's is that within a sphere whose radius is about 0.4 of its atom's shortest bond.", "A label such as F2 counts that element's sites, in the structure's order.", "The values with spin–orbit coupling rest on a further run, with no atom moved and the spins started along c. All the others leave it out."], "caution": "Some of these results are doubtful; see the notes after them.", "values": {"magnetic_order": "antiferromagnetic", "kind_of_order_is_decided_in_this_method": true, "net_moment_μB_per_formula_unit": 0.0, "site_moments_μB": {"Hg": [0.33, -0.33], "F2": [0.16, -0.16], "F1": [0.13, -0.13]}, "with_spin_orbit": {"sizes_of_spin_moments_μB": {"Hg": 0.33, "F": {"from": 0.02, "to": 0.15}}}, "without_it_on_the_same_k_points": {"sizes_of_spin_moments_μB": {"Hg": 0.33, "F": {"from": 0.02, "to": 0.16}}}, "list_of_orders_from_another_structure_or_filling": [{"order": "parallel spins", "energy_meV_per_magnetic_atom": 0}, {"order": "spins opposed in half of the Hg–Hg pairs at 4.62 Å and 2/3 at 5.15 Å", "energy_meV_per_magnetic_atom": 7.8}, {"order": "the ground state's order (spins opposed in all of the Hg–Hg pairs at 4.62 Å and 2/3 at 5.15 Å)", "energy_meV_per_magnetic_atom": 17.5}, {"order": "spins opposed in half of the Hg–Hg pairs at 4.62 Å and none at 5.15 Å", "energy_meV_per_magnetic_atom": 24}]}, "structure": {"cell": {"a": 5.142, "b": 8.906, "c": 9.325, "beta": 92.21}, "sites": [["Li", "4e", 0, 0.3335, 0.25], ["Mg", "4e", 0, 0.6758, 0.25], ["Hg", "4a", 0, 0, 0], ["F", "8f", 0.1563, 0.4921, 0.8673], ["F", "8f", 0.1734, 0.1615, 0.8698], ["F", "8f", 0.1906, 0.1873, 0.3575]], "relaxed_in": "r²SCAN", "starting_structure": "a calculated one from the Alexandria database"}, "ground_state": {"method": "r²SCAN", "program": "dft", "energy_above_hull_meV_per_atom": 49}, "notes_on_the_results": {"notes": ["By their coarse meshes of k-points, the list's energies can be several meV off.", "The runs in the list of orders had another structure, spin state or filling of the orbitals than the ground state, so their energies don't measure the coupling of its spins.", "The crystal's relaxation began in space group P-31c with 18 atoms in the primitive cell, and didn't keep that symmetry.", "Spins are opposed in all of the Hg–Hg pairs at 4.66 Å and in 2/3 at 5.14 Å. The spins form alternating (011) layers, 3.2 Å apart.", "This is the lowest state found from 13 collinear starts. The list's distances and energies, per Hg, are from rougher runs with fewer k-points, on the structure to which parallel spins first relaxed. With the two compared states relaxed and with the full k-points, this state lies 6.4 meV per Hg below parallel spins. The list leaves out further states, from +21 up.", "This order ends lower than in the list, after a relaxation that strains the crystal by up to 2.4% and shifts atoms by up to 0.15 Å.", "Parallel spins gain 49 meV per Hg on leaving the crystal's symmetry, under which the electrons share a degenerate level's orbitals equally. That comes from filling some of those orbitals rather than others, together with the distortion, and mostly from the filling if the atoms hardly move. The comparison of the orders allows for it.", "In r²SCAN, a gap as narrow as this crystal's is often half the real one, or less."]}}